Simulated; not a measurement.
{"formula": "ScNi4Au", "space_group": "F-43m", "property": "phonon-limited electrical resistivity", "method": {"name": "An attempt at harmonic phonons and their coupling to the electrons by linear response in r²SCAN, without spin–orbit coupling, and then at the Boltzmann equation, whose result our own script scales to the converged plasma energy", "program": "dft", "known_error": "In our tests it gave 0.35 to 1.6 times the measured resistivities of 37 compounds, and typically 0.85 times."}, "notes": ["Spin–orbit coupling is left out, which may matter with Au."], "caution": "Some of these results are doubtful; see the notes after them.", "values": {"resistivity_300K_microohm_cm": null}, "structure": {"cell": {"a": 6.765}, "sites": [["Sc", "4a", 0, 0, 0], ["Ni", "16e", 0.6245, 0.6245, 0.6245], ["Au", "4c", 0.25, 0.25, 0.25]], "relaxed_in": "r²SCAN", "starting_structure": "a calculated one from the Materials Project"}, "ground_state": {"method": "r²SCAN", "program": "dft", "energy_above_hull_meV_per_atom": 0, "magnetic_order": "ferromagnetic", "kind_of_order_is_decided_in_this_method": false}, "notes_on_the_results": {"notes": ["No value is given. The ground state has moments, which a run in PBEsol didn't keep, and this calculation is of the crystal without them.", "The run's numbers follow all the same. They may be far off.", "The DFT code relaxed the crystal again in r²SCAN, where its volume is 0.5% smaller. Linear response gave its harmonic phonons and their coupling to the electrons, on a mesh that stands for a supercell 12 Å wide. The electrons' smearing of 0.4 eV, with which the phonons were calculated, can hide a weak charge-density wave. For the sums over the Fermi surface, the phonons and their coupling were interpolated onto a much denser mesh.", "By the Boltzmann equation, phonons give a perfect crystal 12.0 μΩ cm at 300 K.", "Carriers, in r²SCAN: a plasma energy of 4.25 eV, 0.70 states per eV per atom at the Fermi level, and a root mean square speed of 0.36 × 10⁶ m/s. The density of states is averaged over much less than 0.1 eV, and a mean over that range differs from it.", "Scattering: λ = 0.17, and λ_tr = 0.19 with each collision counted by how much it turns the current. Half of λ_tr comes from phonons under 19.3 meV. The lifetime, by Drude's formula, is 22.6 fs.", "In μΩ cm, the resistivity is 1207 λ_tr over the square of the plasma energy in eV, times 0.94 for how fully 300 K excites the phonons, and times 0.98 for the rest: the current favours the states that scatter least, and the bands change within kT of the Fermi level. With only the temperature and the phonons' excitation changed, as in Ziman's formula, it rises by 0.371% per K at 300 K, and falls to 1.6 μΩ cm at 77 K, where that formula errs high. Half of the resistivity at 77 K comes from phonons under 17.1 meV.", "The mean free path, weighted by the current, is 8.58 nm. A square wire 8 nm wide along an edge of the cubic cell would have 25.8 μΩ cm, if its walls scatter every electron diffusely. Wires in other directions may differ: in our two tests on cubic metals, they gave up to 7% more in NiAl, and about twice as much in ReO₃.", "By Drude's formula, the resistivity is scaled from the plasma energy on the Fermi surface's mesh to the converged one. The mean free path isn't scaled, and its change with the mesh isn't given. With an eighth of the points on the mesh for the Fermi surface, the resistivity comes out 2% lower, and the wire's differs by 6%. The full mesh's density of states is within 3% of the converged one. The phonons' own mesh wasn't refined. At q = (0.5, 0.5, 0.5) in the reciprocal axes of the cell that is given, where a distortion would double the primitive cell, the phonons are merely interpolated, so an instability there could be missed.", "The remaining notes are on the crystal's structure and ground state.", "The magnetic order is undecided, since the lowest states are too close to rank with confidence. DFT often gives a metal weak moments that the real one lacks, so this one's may not be real."]}, "run_times": {"this_property": ["r²SCAN single point, 2 runs (6 atoms): 8 s (5×5×5 k-mesh) and 9 s (11×11×11 k-mesh) on 4 vCPUs (AMD EPYC).", "r²SCAN relaxation (6 atoms, 8×8×8 k-mesh, 4 steps): 14 s on 4 vCPUs (AMD EPYC).", "r²SCAN DFPT electron–phonon coupling with its ground state, Boltzmann resistivity and Eliashberg equations (6 atoms, 432 k-points, 16-point q-mesh, 16,000-point fine k- and q-mesh): 39 min on 16 vCPUs (AMD EPYC).", "Together these used 10 vCPU-hours."]}}